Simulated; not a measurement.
{"formula": "BaYBSe4", "space_group": "P2_1/m", "property": "refractive index and optical absorption", "method": {"name": "r²SCAN+rVV10 by independent particles, moved to HSE06's gap, without excitons, local fields, phonons or spin–orbit coupling", "program": "dft", "known_error": "In our tests on 54 crystals with direct gaps over 1.2 eV, it missed the refractive index measured below the gap by 3% on average, while Abbe numbers were about a quarter too high, and absorption near the edge was often only half the measured."}, "notes": ["The onsets share the error of HSE06's gap. In our tests on 150 semiconductors to which it gave 1 to 4 eV, HSE06 missed the measured gap by 0.3 eV on average, and was up to about 1 eV too narrow in ionic ones.", "Coordinates of k are in the reciprocal axes of the conventional cell.", "The remaining notes are on the crystal's structure and ground state.", "The gap in r²SCAN+rVV10 is typically 20 to 30% too narrow, by our tests."], "caution": "Some of these results are doubtful; see the notes after them.", "structure": {"cell": {"a": 6.417, "b": 6.679, "c": 8.591, "beta": 108.42}, "sites": [["Ba", "2e", 0.2257, 0.25, 0.4299], ["Y", "2e", 0.2665, 0.25, 0.9454], ["B", "2e", 0.7088, 0.25, 0.8159], ["Se", "2e", 0.8938, 0.25, 0.6529], ["Se", "2e", 0.8988, 0.25, 0.061], ["Se", "4f", 0.4964, 0.5043, 0.2262]], "relaxed_in": "r²SCAN+rVV10", "starting_structure": "a calculated one from the Alexandria database"}, "values": {"refractive_index_at_long_wavelengths": 2.51, "electronic_permittivity": 6.28, "refractive_index_at_589_nm": 2.66, "refractive_index_at_589_nm_by_polarisation": {"at 53° from c": 2.62, "along b": 2.66, "at 34° from a": 2.71}, "birefringence_at_long_wavelengths": 0.073, "birefringence_at_589_nm": 0.091, "abbe_number": null, "onset_of_direct_absorption_at_1_per_μm_eV": 3.06, "onset_above_band_gap_eV": 0.94, "onset_of_direct_absorption_at_10_per_μm_eV": 3.69, "direct_absorption_at_589_nm_per_μm": 0, "efficiency_of_an_ideal_solar_cell_0.5_μm_thick_by_direct_absorption_percent": 4.8}, "ground_state": {"method": "r²SCAN+rVV10", "program": "dft", "energy_above_hull_meV_per_atom": 39, "magnetic_order": "none"}, "notes_on_the_results": {"notes": ["Every transition is moved up by 0.45 eV, which makes the least direct gap 2.43 eV, as in HSE06. The band gap in HSE06 is 2.12 eV, and without phonons nothing is absorbed between the two.", "The transition across r²SCAN+rVV10's least direct gap, at a point near k = (0.36, 0, −0.05), is weak: its Kane energy 2|p|²/m is 0.06 eV, as a mean over polarisations. The first transition at that point whose mean Kane energy is 1 eV or more lies 0.79 eV higher.", "Direct absorption that is under 1 per μm, but can still matter in a thick piece, begins at the least direct gap of 2.43 eV.", "Some polarisation reaches 1 per μm at 2.78 eV, and at 3.25 eV all of them do, a spread of 0.47 eV. The first polarisation lies along b and the last nearly perpendicular to the bc plane, 90° apart.", "Up to 9 eV, the mean ε₂, smoothed, has a peak of 9.9 at 5.9 eV.", "The mean index rises by 0.1399 from 656 to 486 nm, for an Abbe number of 11.9, which doesn't count, since the crystal absorbs at or near those wavelengths.", "Sunlight (AM1.5G) offers 12.1 mA/cm² above the band gap of 2.12 eV, of which a film 500 nm thick on a mirror, with no reflection at its front, absorbs 2.9 by direct transitions. With only the radiative loss of a perfect absorber with that gap, a film's efficiency would be 4.8%. With so indirect a gap a real film also absorbs with a phonon's help, as silicon does, and could be far more efficient.", "Spin–orbit coupling, which is left out, narrows the band gap by 0.05 eV, and may move the onsets by as much."]}, "run_times": {"this_property": ["HSE06 single point with band energies (14 atoms, 24 k-points, bands at 3 k-points): 23 s on 16 vCPUs (AMD EPYC).", "r²SCAN+rVV10 single point with independent-particle optics, 2 runs (14 atoms, 60 k-points): 36 s (1 k-point for the optics, 45 empty bands) and 15 min (84 empty bands) on 4 vCPUs (AMD EPYC).", "Together these used 67 vCPU-minutes."]}}